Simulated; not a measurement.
{"formula": "CaLa2In3Te6", "space_group": "C2/m", "property": "electric field gradients and quadrupole couplings", "method": {"name": "r²SCAN+rVV10", "program": "dft", "known_error": "In our tests on 74 crystals, 83 quadrupole couplings of various elements lay typically 10% from the measured ones, and within 25% four times in five, though small ones can be far off."}, "notes": ["The gradients are for atoms at rest. Vzz is the tensor's principal value of largest size. A coupling is the size of eQVzz/h, for the isotope's tabulated quadrupole moment Q (Stone, IAEA, INDC(NDS)-0833, 2021). A site's number counts its element's sites in the structure's order.", "Spin–orbit coupling is left out, which can move the gradients at and beside In and Te. In our tests it moved some heavy elements' by next to nothing, and Bi's in Bi₂Se₃ by over half."], "caution": "Some of these results are doubtful; see the notes after them.", "values": {"sites": {"Ca": {"Vzz_1e21_V_per_m2": -0.17, "asymmetry": 0.4, "isotope": "43Ca", "quadrupole_coupling_size_MHz": 0.163, "highest_NQR_line_MHz": 0.034}, "La": {"Vzz_1e21_V_per_m2": 0.47, "asymmetry": 0.89, "isotope": "139La", "quadrupole_coupling_size_MHz": 2.32, "highest_NQR_line_MHz": 0.456}, "In1": {"Vzz_1e21_V_per_m2": 1.38, "asymmetry": 0.18, "Vzz_axis": "towards a neighbouring Te", "isotope": "115In", "quadrupole_coupling_size_MHz": 25.7, "highest_NQR_line_MHz": 4.27}, "In2": {"Vzz_1e21_V_per_m2": -0.67, "asymmetry": 0.12, "Vzz_axis": "along a (towards a neighbouring Te)", "isotope": "115In", "quadrupole_coupling_size_MHz": 12.5, "highest_NQR_line_MHz": 2.08}, "Te1": {"Vzz_1e21_V_per_m2": 7.72, "asymmetry": 0.14}, "Te2": {"Vzz_1e21_V_per_m2": 9.26, "asymmetry": 0.04}, "Te3": {"Vzz_1e21_V_per_m2": 11.9, "asymmetry": 0.22}}}, "structure": {"cell": {"a": 20.354, "b": 4.523, "c": 9.379, "beta": 106.46}, "sites": [["Ca", "2a", 0, 0, 0], ["La", "4i", 0.3355, 0, 0.6725], ["In", "2c", 0, 0, 0.5], ["In", "4i", 0.3356, 0, 0.1662], ["Te", "4i", 0.164, 0, 0.0859], ["Te", "4i", 0.1689, 0, 0.5755], ["Te", "4i", 0.4978, 0, 0.756]], "relaxed_in": "r²SCAN+rVV10", "starting_structure": "a calculated one from the Alexandria database"}, "ground_state": {"method": "r²SCAN+rVV10", "program": "dft", "energy_above_hull_meV_per_atom": 139, "magnetic_order": "none"}, "notes_on_the_results": {"notes": ["By Löwdin's projections, In1's p orbital along the axis of Vzz holds 0.41 electrons, and the two across it 0.42 each on average; In2's p orbital along the axis of Vzz holds 0.42 electrons, and the two across it 0.41 each on average. These counts move charge from anions to cations, so they compare only between sites with like neighbours, and to about 0.03 electron. In our tests an imbalance of under 0.2 electron followed the gradient poorly.", "At Ca, La, Te1, Te2 and Te3, a coarser mesh of k-points may change the gradient by up to a quarter, or by 0.04 × 10²¹ V/m² where it is small.", "Where the asymmetry is near 1, Vzz's sign and axis say little."]}, "run_times": {"this_property": ["r²SCAN+rVV10 single point with electric field gradients, 2 runs (12 atoms): 33 s (240 k-points) and 76 s (525 k-points) on 16 vCPUs (Intel Xeon).", "r²SCAN+rVV10 single point (12 atoms, 240 k-points): 50 s on 16 vCPUs (Intel Xeon).", "Together these used 42 vCPU-minutes."]}}